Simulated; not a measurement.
{"formula": "ZnBeS2", "space_group": "P3m1", "property": "elastic stiffness", "method": {"name": "r²SCAN, from the stresses under strains of about 1% with the atoms relaxed, at 0 K", "program": "dft", "known_error": "In our tests of r²SCAN on semiconductors and insulators without moments, the bulk modulus was typically 6% from the measured one (167 crystals), and the shear modulus 4%, mostly too high (57)."}, "notes": ["The constants are the independent ones, in Voigt's notation, with x along a and y in the plane of a and b.", "The first three moduli are a polycrystal's, as Hill's means of Reuss's and Voigt's bounds, and they give the sound speeds and the Debye temperature. The hydrostatic bulk modulus is a single crystal's, in the limit of zero pressure. The minimum conductivity is Cahill's estimate of what vibrations alone would carry in the same solid fully disordered, at high temperature, and isn't the crystal's.", "An elastically stable crystal can still have unstable vibrations.", "The remaining notes are on the crystal's structure and ground state.", "The gap in r²SCAN is typically 20 to 30% too narrow, by our tests."], "caution": "The crystal's structure or ground state is in some doubt; see the notes after the results.", "structure": {"cell": {"a": 3.62, "c": 5.992}, "sites": [["Zn", "1a", 0, 0, 0], ["Be", "1b", "1/3", "2/3", 0.4965], ["S", "1a", 0, 0, 0.3864], ["S", "1b", "1/3", "2/3", 0.8468]], "relaxed_in": "r²SCAN", "starting_structure": "a calculated one from the Alexandria database"}, "values": {"bulk_modulus_GPa": 85.3, "shear_modulus_GPa": 46.4, "young_modulus_GPa": 118, "poisson_ratio": 0.27, "elastically_stable": true, "elastic_constants_GPa": {"C11": 145, "C12": 56.2, "C13": 43.6, "C33": 195, "C44": 39.8, "C14": 3.1}, "density_g_per_cm3": 3.38, "hydrostatic_bulk_modulus_GPa": 84.9, "bulk_modulus_bounds_GPa": [84.9, 85.7], "shear_modulus_bounds_GPa": [45.2, 47.5], "universal_anisotropy_index": 0.26, "bulk_over_shear_modulus": 1.84, "young_moduli_along_x_y_z_GPa": [119, 119, 176], "linear_compressibilities_along_x_y_z_per_TPa": [4.28, 4.28, 3.21], "longitudinal_sound_speed_km_per_s": 6.6, "transverse_sound_speed_km_per_s": 3.7, "mean_sound_speed_km_per_s": 4.12, "debye_temperature_K": 477, "minimum_lattice_thermal_conductivity_W_per_m_K": 1.2}, "ground_state": {"method": "r²SCAN", "program": "dft", "energy_above_hull_meV_per_atom": 56, "magnetic_order": "none"}, "notes_on_the_results": {"notes": ["The remaining notes are on the crystal's structure and ground state.", "Another structure of this formula, one from the Materials Project in space group R3m, lies 5 meV per atom below the crystal."]}, "run_times": {"this_property": ["r²SCAN relaxation in a fixed cell for the elastic constants, 4 runs (4 atoms, 320 k-points, 4 steps): 16 to 17 s each on 4 vCPUs (AMD EPYC), summing to 65 s."]}}